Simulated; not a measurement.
{"material": "amorphous Ta₄₄Al₃₆Hf₂₀ oxide", "family": "amorphous high-κ oxides", "design": {"base": "Ta", "second": "Al", "second_percent": 36, "third": "Hf", "third_percent": 20, "fourth": null, "fourth_percent": 0, "nitrogen": 0}, "nominal_atomic_percent": {"Al": 11.84, "Hf": 6.58, "O": 67.11, "Ta": 14.47}, "method": "One cell of this glass, which learned potentials quenched from the melt and DFT then relaxed. One cell's values scatter about the glass's. Springs kept the hot anions from pairing. So fast a quench leaves more disorder than a real glass has, and the composition may really crystallise or unmix. VASP then calculated the cells in r²SCAN+rVV10 at one k-point, without spin. A cell counts as relaxed if no force is over 0.15 eV/Å. A learned potential proposes how the ions follow a strain or a field, and directions in which it slides are pinned. That can leave one cell's modulus a fifth too high. The moduli are Voigt's averages, an upper bound. Neighbours are counted within 1.32 times the cation's usual distance to its three nearest anions, and their means are over the cations. The mean bond length averages each kind of bond's median. The formation energy is from the elements' crystals and molecules, whose runs had their own cutoff and k-meshes, with no correction. The electrons' responses are plain r²SCAN's. The spectrum is of independent electrons on a finer mesh, with the empty bands raised by HSE06's shift. Tauc's line is fitted where α is 30,000 to 200,000 per cm, and no gap is given where it ends well below the cells' lowest transitions. The index is at 633 nm, from ε∞ in a finite field, with that spectrum's dispersion.", "check_against_measurements": {"summary": "Against measurements on dense films and bulk glasses of oxides and oxynitrides, this method's mean error, and its root-mean-square error in a change, were: density 1% low and 5% (45 cases); Young's modulus 18% low and 21% (29 cases); index 1% high and 3% (34 cases); dielectric constant κ 3% low and 37% (76 cases); Tauc gap 13% low and 23% (31 cases, and 1 with no value). Over amorphous materials of all sorts, they were 1% high and 2% for 50 bond lengths, and 1% high and 13% for 53 coordination numbers. No formation energy or thermal conductivity was compared.", "properties": {"density": {"bar": "met", "least_change_taken_as_resolved": "12%"}, "Young's modulus": {"bar": "missed, with an error in a change of 21% (23% among films), against a bar of 11% and 64% for predicting no change", "least_change_taken_as_resolved": "26%"}, "refractive index": {"bar": "missed, with an error in a change of 4.1% among films, against a bar of 3.5% and 19% for predicting no change", "least_change_taken_as_resolved": "7%"}, "dielectric constant κ": {"bar": "missed, with an error in a change of 37% (45% among films), against a bar of 15% and 90% for predicting no change", "least_change_taken_as_resolved": "57%"}, "Tauc gap": {"bar": "missed, with an error in a change of 23%, against a bar of 9% and 39% for predicting no change", "least_change_taken_as_resolved": "26%"}, "mean bond length": {"bar": "missed, with an error in a change of 2.7% among films, against a bar of 2% and 22% for predicting no change", "least_change_taken_as_resolved": "4%"}, "mean coordination number": {"bar": "missed, with an error in a change of 13% (15% among films), against a bar of 10% and 69% for predicting no change", "least_change_taken_as_resolved": "17%"}}}, "atoms_in_the_cell": {"Al": 12, "Hf": 7, "O": 67, "Ta": 14}, "density_g_per_cm3": 6.786, "youngs_modulus_gpa": 115.944, "mean_coordination": 5.424, "mean_bond_length_angstrom": 1.948, "formation_energy_ev_per_atom": -3.21, "static_dielectric_constant": 14.141, "refractive_index": 1.962, "tauc_gap_ev": 4.918, "bulk_modulus_gpa": 74.436, "shear_modulus_gpa": 46.737, "electronic_dielectric_constant": 3.727, "hse06_gap_between_levels_at_gamma_ev": 4.878, "failures": [], "structure_from_the_learned_potential": {"cubic_cell_side_angstrom": 10.894, "positions_angstrom": {"Al": [[3.466, 9.216, 8.678], [8.476, 3.325, 0.109], [9.685, 10.714, 2.096], [6.248, 3.019, 8.793], [10.617, 5.48, 7.719], [8.28, 6.467, 5.752], [5.076, 9.919, 6.564], [7.505, 9.18, 4.338], [3.826, 10.228, 2.82], [1.089, 8.987, 2.368], [6.491, 1.4, 1.949], [0.568, 8.347, 8.312]], "Hf": [[8.451, 7.527, 9.163], [10.521, 6.126, 0.939], [1.748, 9.49, 5.424], [1.687, 10.601, 10.807], [4.83, 7.739, 3.904], [2.688, 5.593, 9.224], [6.945, 8.911, 1.388]], "O": [[8.802, 4.874, 1.224], [1.746, 5.956, 0.116], [9.266, 0.343, 7.622], [0.998, 6.619, 8.351], [5.278, 4.118, 7.898], [6.604, 6.754, 8.915], [1.752, 3.782, 9.28], [8.065, 10.577, 5.432], [5.515, 0.685, 6.161], [6.891, 3.91, 10.202], [0.146, 0.525, 9.759], [9.139, 7.256, 1.904], [8.667, 8.154, 5.251], [6.667, 5.888, 6.152], [5.25, 1.811, 9.585], [6.861, 7.633, 3.276], [3.293, 9.097, 4.095], [6.695, 6.888, 0.789], [3.329, 9.448, 6.878], [4.296, 6.159, 5.019], [5.318, 9.395, 2.569], [1.749, 2.538, 3.353], [0.298, 2.007, 7.674], [1.584, 1.795, 0.433], [1.021, 7.274, 2.091], [0.081, 9.832, 1.163], [7.286, 0.134, 9.22], [4.01, 0.895, 3.57], [3.748, 7.484, 9.233], [4.534, 5.271, 10.391], [6.812, 1.203, 3.638], [6.204, 4.877, 2.331], [6.088, 3.348, 5.245], [3.893, 6.995, 2.215], [8.892, 0.427, 0.636], [8.871, 2.275, 5.586], [9.92, 9.03, 8.859], [2.151, 5.306, 3.783], [2.523, 9.931, 1.687], [0.59, 4.57, 1.968], [5.87, 8.965, 5.269], [10.313, 3.19, 0.233], [7.318, 2.416, 7.53], [3.532, 10.641, 9.962], [7.756, 8.778, 7.645], [7.419, 2.702, 1.342], [3.621, 4.321, 1.555], [4.979, 2.234, 1.505], [9.223, 6.479, 7.293], [8.2, 8.993, 10.594], [0.596, 4.938, 6.277], [5.221, 9.744, 8.337], [8.521, 5.595, 4.199], [5.439, 8.875, 10.752], [3.309, 5.488, 7.232], [1.733, 9.179, 9.27], [9.831, 6.392, 10.004], [1.79, 7.431, 5.579], [2.054, 0.679, 5.599], [0.18, 9.118, 6.717], [0.539, 9.691, 3.849], [6.302, 0.035, 0.845], [9.03, 2.027, 9.494], [9.954, 3.985, 8.412], [10.304, 1.442, 2.548], [8.272, 9.824, 2.779], [3.48, 3.551, 5.504]], "Ta": [[2.94, 1.957, 4.638], [9.057, 10.762, 9.796], [5.544, 0.003, 9.933], [9.092, 9.536, 6.69], [0.354, 2.546, 9.491], [7.855, 5.969, 2.515], [2.514, 5.756, 1.987], [0.596, 2.655, 1.834], [6.944, 1.669, 5.412], [5.484, 3.889, 0.926], [5.175, 4.764, 6.179], [2.189, 5.664, 5.63], [9.278, 2.311, 7.405], [5.398, 7.019, 10.23]]}}, "structure_relaxed_by_dft": {"cubic_cell_side_angstrom": 10.821, "positions_angstrom": {"Al": [[3.427, 9.194, 8.588], [8.462, 3.358, 0.039], [9.831, 10.508, 2.276], [6.212, 3.048, 8.761], [10.542, 5.442, 7.663], [8.194, 6.407, 5.718], [5.011, 9.885, 6.507], [7.386, 9.122, 4.345], [3.863, 10.23, 2.793], [1.276, 8.925, 2.34], [6.546, 1.358, 1.977], [0.538, 8.29, 8.23]], "Hf": [[8.332, 7.424, 9.116], [10.462, 6.096, 0.96], [1.662, 9.454, 5.324], [1.671, 10.538, 10.697], [4.75, 7.669, 3.794], [2.706, 5.566, 9.131], [6.999, 8.876, 1.415]], "O": [[8.776, 4.806, 1.244], [1.693, 5.877, 0.074], [9.192, 0.343, 7.592], [0.988, 6.577, 8.264], [5.084, 3.997, 7.878], [6.461, 6.725, 8.921], [1.825, 3.742, 9.138], [7.903, 10.508, 5.478], [5.401, 0.741, 6.156], [6.944, 4.016, 10.051], [0.128, 0.517, 9.667], [9.066, 7.207, 1.921], [8.555, 8.096, 5.243], [6.619, 5.834, 6.236], [5.299, 1.972, 9.858], [6.779, 7.551, 3.284], [3.096, 8.979, 3.868], [6.704, 6.891, 0.813], [3.252, 9.411, 6.762], [4.294, 6.113, 4.937], [5.333, 9.366, 2.587], [1.89, 2.48, 3.256], [0.324, 2.004, 7.594], [1.597, 1.802, 0.356], [1.115, 7.217, 2.077], [0.194, 9.674, 1.097], [7.221, 0.165, 9.196], [4.046, 0.823, 3.764], [3.692, 7.489, 9.226], [4.467, 5.223, 10.283], [6.87, 1.224, 3.647], [6.145, 4.775, 2.123], [5.981, 3.35, 5.193], [3.978, 6.882, 2.026], [8.954, 0.308, 0.753], [8.806, 2.285, 5.569], [9.811, 8.951, 8.768], [2.227, 5.26, 3.71], [2.607, 9.984, 1.616], [0.594, 4.551, 2.013], [5.729, 8.91, 5.21], [10.306, 3.225, 0.199], [7.235, 2.41, 7.486], [3.505, 10.659, 9.822], [7.615, 8.703, 7.64], [7.333, 2.623, 1.155], [3.539, 4.14, 1.417], [4.959, 2.111, 1.722], [9.144, 6.444, 7.257], [8.154, 8.921, 10.517], [0.555, 4.891, 6.2], [5.161, 9.736, 8.27], [8.379, 5.511, 4.189], [5.413, 8.885, 10.698], [3.311, 5.591, 7.143], [1.702, 9.146, 9.159], [9.761, 6.345, 9.955], [1.727, 7.393, 5.448], [1.887, 0.692, 5.55], [0.145, 9.051, 6.63], [0.404, 9.727, 3.665], [6.336, 0.021, 0.871], [8.968, 2.007, 9.468], [9.893, 3.961, 8.386], [10.318, 1.426, 2.554], [8.262, 9.738, 2.849], [3.357, 3.59, 5.53]], "Ta": [[2.918, 1.943, 4.689], [9.008, 10.683, 9.807], [5.502, 0.018, 9.928], [8.975, 9.451, 6.696], [0.418, 2.534, 9.417], [7.75, 5.887, 2.474], [2.54, 5.651, 1.891], [0.644, 2.642, 1.812], [6.878, 1.69, 5.424], [5.415, 3.646, 0.803], [5.101, 4.755, 6.181], [2.154, 5.619, 5.554], [9.226, 2.286, 7.387], [5.303, 6.984, 10.283]]}}, "run_times": ["melt and quench on the learned potential PET-MAD-S 1.6 (with VASP's single points, to correct its pressure), 6 runs (97 to 100 atoms): 6,349 to 11,563 s each on 4 vCPUs (AMD EPYC).", "r²SCAN+rVV10 relaxation in VASP, 6 runs (97 to 100 atoms): 601 to 2,305 s each on 16 vCPUs (AMD EPYC, Intel Xeon).", "r²SCAN response to a field in VASP, 4 runs (97 to 100 atoms): 827 to 2,444 s each on 16 vCPUs (AMD EPYC, Intel Xeon).", "r²SCAN+rVV10 force constants in VASP, 4 runs (97 to 100 atoms): 513 to 740 s each on 16 vCPUs (AMD EPYC, Intel Xeon).", "r²SCAN+rVV10 elastic constants in VASP, 5 runs (98 to 100 atoms): 1,021 to 1,657 s each on 16 vCPUs (AMD EPYC).", "HSE06 levels in VASP, 4 runs (97 to 100 atoms): 217 to 256 s each on 16 vCPUs (AMD EPYC).", "r²SCAN optical spectrum in VASP, 4 runs (97 to 100 atoms): 648 to 875 s each on 16 vCPUs (AMD EPYC).", "r²SCAN+rVV10 elastic constants in VASP, with no result: 1,369 s on 16 vCPUs (AMD EPYC)."]}